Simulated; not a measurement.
{"formula": "MoFeB", "space_group": "Pnma", "property": "orbital make-up of the electronic states", "method": {"name": "r²SCAN, with Löwdin's projections of the states", "program": "our DFT code", "known_error": "In our tests on 61 crystals, our DFT code and VASP agreed within 0.05 eV on a centre and 1 point on a share nine times in ten, but another choice of orbitals often changes a share by 10 to 60% of itself, and typically moves a centre by 0.1 eV, or by 0.3 for an early metal's d and 0.7 for a metal's p."}, "notes": ["Our DFT code projects the states on free atoms' orbitals, made orthogonal by Löwdin's method, and our own script averages over energy, so counts and shares are approximate.", "A shell's centre is the mean energy of the middle 80% of its filled states, over all its element's atoms, and its marks are the means around their 10% and 90% points. Its count includes its share of the bonds, so a formally empty shell has one too.", "Energies are from the Fermi level, and states are counted down to −12 eV, or −17 for Mo 4d and B 2p. A shell may have gaps between its marks, so its centre is a mean and needn't be a level. Weight in a distant band can pull a mark far out, and the centre too.", "Densities of states are of both spins, and are converged to about 5%, except beside narrow peaks and in dips. Those at the Fermi level are averaged over about 0.1 eV, so beside a steep edge they take in its tail.", "The rest of the states lies in shells that aren't named, such as most elements' outer s, or in no orbital, as between the atoms. Most metals' empty p shells aren't projected on, so their neighbours' counts and shares take in part of that weight.", "The remaining notes are on the crystal's structure and ground state.", "r²SCAN puts the magnetic metals Cr, Fe and Co too low in energy beside many of their compounds, so one that has been made can seem unstable, most of all where that element is among its competing phases.", "r²SCAN can give a metal moments that are too large, or that the real one lacks, and can choose the wrong order."], "caution": "The crystal's structure or ground state is in some doubt; see the notes after the results.", "values": {"filled_shells": {"Mo 4d": {"electrons_per_atom": 5.2, "centre_eV": -3.39, "lower_mark_eV": -7.0, "upper_mark_eV": -0.9}, "Fe 3d": {"electrons_per_atom": 6.7, "centre_eV": -3.03, "lower_mark_eV": -5.4, "upper_mark_eV": -1.0}, "B 2p": {"electrons_per_atom": 2.7, "centre_eV": -4.24, "lower_mark_eV": -6.5, "upper_mark_eV": -1.7}}, "states_at_the_fermi_level_per_eV_per_atom": 0.5, "mean_states_per_eV_per_atom_in_ranges_from_the_fermi_level": {"−1.5 to 0 eV": 0.53, "−0.3 to 0 eV": 0.48, "0 to 0.3 eV": 0.49, "0 to 1.5 eV": 0.68}, "shares_at_the_fermi_level_percent": {"Fe 3d": 46, "Mo 4d": 42, "B 2p": 8, "the rest": 4}, "states_at_the_fermi_level_per_eV_per_atom_of_its_element": {"Mo 4d": 0.62, "Fe 3d": 0.68, "B 2p": 0.13}}, "structure": {"cell": {"a": 5.832, "b": 3.123, "c": 6.916}, "sites": [["Mo", "4c", 0.0316, 0.25, 0.1676], ["Fe", "4c", 0.1401, 0.25, 0.5572], ["B", "4c", 0.264, 0.25, 0.8643]], "relaxed_in": "r²SCAN", "starting_structure": "a calculated one, made by putting other elements into a structure from the Materials Project or the Crystallography Open Database and relaxing it with the learned potential PET-OMat"}, "ground_state": {"method": "r²SCAN", "program": "our DFT code", "energy_above_hull_meV_per_atom": 44, "magnetic_order": "antiferromagnetic"}, "notes_on_the_results": {"notes": ["Within 1.5 eV of the Fermi level the density of states, per eV and atom and averaged over about 0.1 eV, is highest (1.02) at +1.40 eV. Within 1.5 eV of the Fermi level it is lowest (0.44) at −0.55 eV.", "The remaining notes are on the crystal's structure and ground state.", "In its magnetic order, a distortion strains the crystal by up to 0.4% and shifts atoms by up to 0.02 Å, which is averaged out in the structure that is given."]}, "run_times": {"this_property": ["Our DFT code, r²SCAN single point with density of states (24 atoms, 176 k-points, 1,344-point k-mesh for the density of states, spin-polarised): 2.9 min on 16 vCPUs (AMD EPYC)."]}}